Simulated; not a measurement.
{"formula": "CaIn2Ga", "space_group": "P4/mmm", "property": "orbital make-up of the electronic states", "method": {"name": "r²SCAN, with Löwdin's projections of the states", "program": "our DFT code", "known_error": "In our tests on 61 crystals, our DFT code and VASP agreed within 0.05 eV on a centre and 1 point on a share nine times in ten, but another choice of orbitals often changes a share by 10 to 60% of itself, and typically moves a centre by 0.1 eV, or by 0.3 for an early metal's d and 0.7 for a metal's p."}, "notes": ["Our DFT code projects the states on free atoms' orbitals, made orthogonal by Löwdin's method, and our own script averages over energy, so counts and shares are approximate.", "A shell's centre is the mean energy of the middle 80% of its filled states, over all its element's atoms, and its marks are the means around their 10% and 90% points. Its count includes its share of the bonds, so a formally empty shell has one too.", "Energies are from the Fermi level, and states are counted down to −17 eV. A shell may have gaps between its marks, so its centre is a mean and needn't be a level. Weight in a distant band can pull a mark far out, and the centre too.", "Densities of states are of both spins, and are converged to about 5%, except beside narrow peaks and in dips. Those at the Fermi level are averaged over about 0.1 eV, so beside a steep edge they take in its tail.", "The rest of the states lies in shells that aren't named, such as most elements' outer s, or in no orbital, as between the atoms. Most metals' empty p shells aren't projected on, so their neighbours' counts and shares take in part of that weight.", "The empty d shell of Ca is projected on for the shares, and not for the counts.", "The d shell of Ca is wide enough to take in part of the neighbours' states, so its weight at the Fermi level can be too high.", "These states are calculated without spin–orbit coupling, which would split In 5p."], "values": {"filled_shells": {"In 5s": {"electrons_per_atom": 1.3, "centre_eV": -5.18, "lower_mark_eV": -8.3, "upper_mark_eV": -1.7}, "In 5p": {"electrons_per_atom": 2.1, "centre_eV": -2.86, "lower_mark_eV": -7.2, "upper_mark_eV": -0.5}, "Ga 4s": {"electrons_per_atom": 1.4, "centre_eV": -5.52, "lower_mark_eV": -8.3, "upper_mark_eV": -1.9}, "Ga 4p": {"electrons_per_atom": 2.2, "centre_eV": -2.48, "lower_mark_eV": -6.6, "upper_mark_eV": -0.5}}, "states_at_the_fermi_level_per_eV_per_atom": 0.39, "mean_states_per_eV_per_atom_in_ranges_from_the_fermi_level": {"−1.5 to 0 eV": 0.48, "−0.3 to 0 eV": 0.4, "0 to 0.3 eV": 0.44, "0 to 1.5 eV": 0.44}, "shares_at_the_fermi_level_percent": {"In 5p": 37, "Ca 3d": 23, "Ga 4p": 21, "In 5s": 9, "Ga 4s": 6, "the rest": 3}, "states_at_the_fermi_level_per_eV_per_atom_of_its_element": {"Ca 3d": 0.37, "In 5s": 0.071, "In 5p": 0.29, "Ga 4s": 0.097, "Ga 4p": 0.33}}, "structure": {"cell": {"a": 4.523, "c": 4.648}, "sites": [["Ca", "1a", 0, 0, 0], ["In", "2e", 0, 0.5, 0.5], ["Ga", "1c", 0.5, 0.5, 0]], "relaxed_in": "r²SCAN", "starting_structure": "a calculated one from the Alexandria database"}, "ground_state": {"method": "r²SCAN", "program": "our DFT code", "energy_above_hull_meV_per_atom": 111, "magnetic_order": "none"}, "notes_on_the_results": {"notes": ["Within 1.5 eV of the Fermi level the density of states, per eV and atom and averaged over about 0.1 eV, is highest (0.54) at +1.20 eV. Within 1.5 eV of the Fermi level it is lowest (0.33) at +0.85 eV."]}, "run_times": {"this_property": ["Our DFT code, r²SCAN single point with density of states, 2 runs (4 atoms, 8×8×8 k-mesh, 3,150-point k-mesh for the density of states): 23 s each on 4 vCPUs (AMD EPYC).", "Of these, the runs added for the analysis of the shells (methods run: r²SCAN) used 92 vCPU-seconds.", "Of these, the runs added for the analysis of the Fermi level (methods run: r²SCAN) used 92 vCPU-seconds.", "A calculation may also rest on runs that weren't added for it."]}}